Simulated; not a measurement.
{"formula": "K4CaPu3O8", "space_group": "R-3m", "property": "magnetic ground state among collinear orders", "method": {"name": "r²SCAN", "program": "dft", "known_error": "On compounds of Ce, Yb and the actinides in our tests, it told rightly whether a magnet has a net moment or is an antiferromagnet in 29 of 41, and gave moments to 30 of 43 that have no magnetic order."}, "notes": ["The moments are spins alone, and a site's is that within a sphere whose radius is about 0.4 of its atom's shortest bond.", "A label such as O1 counts that element's sites, in the structure's order.", "The values with spin–orbit coupling rest on a further run, with no atom moved and the spins started along c. All the others leave it out. A small change in an actinide's spin doesn't show that the coupling matters little.", "The polarisation is averaged over about 0.1 eV.", "A partly filled 5f shell has several states in r²SCAN, and a calculation can end in one that is up to 0.1 eV per atom above the lowest, with another gap and another ranking of the magnetic orders.", "The moments on plutonium are the spins alone, without the orbital moment, which opposes the spin and is usually as large or larger. The real moments on plutonium, and their order, may be quite different, or they may vanish.", "r²SCAN can give a metal moments that are too large, or that the real one lacks, and can choose the wrong order."], "caution": "Some of these results are doubtful; see the notes after them.", "values": {"magnetic_order": "ferromagnetic", "kind_of_order_is_decided_in_this_method": false, "net_moment_μB_per_formula_unit": 14.0, "magnetisation_T": 0.6, "site_moments_μB": {"Pu": 4.14, "O1": -0.05, "O2": -0.04}, "spin_polarisation_at_fermi_level_percent": 100, "whole_band_gap_of_the_insulating_spin_eV": 4.65, "with_spin_orbit": {"sizes_of_spin_moments_μB": {"Pu": 3.96}, "net_spin_moment_μB_per_formula_unit": 13.55}, "without_it_on_the_same_k_points": {"sizes_of_spin_moments_μB": {"Pu": 4.14}, "net_spin_moment_μB_per_formula_unit": 14.0}, "list_of_orders": [{"order": "parallel spins", "energy_meV_per_magnetic_atom": 0}, {"order": "spins opposed in none of the Pu–Pu pairs at 3.55 Å and all at 6.51 Å", "energy_meV_per_magnetic_atom": 0.1}, {"order": "spins opposed in 1/3 of the Pu–Pu pairs at 3.55 Å and 1/3 at 6.51 Å", "energy_meV_per_magnetic_atom": 8.8}, {"order": "spins opposed in 1/3 of the Pu–Pu pairs at 3.55 Å and 1/6 at 6.51 Å", "energy_meV_per_magnetic_atom": 8.8}]}, "structure": {"cell": {"a": 7.104, "c": 18.532}, "sites": [["K", "3a", 0, 0, 0], ["K", "9e", 0.5, 0, 0], ["Ca", "3b", 0, 0, 0.5], ["Pu", "9d", 0.5, 0, 0.5], ["O", "6c", 0, 0, 0.23], ["O", "18h", 0.1603, 0.8397, 0.1037]], "relaxed_in": "r²SCAN", "starting_structure": "a calculated one from the Alexandria database"}, "ground_state": {"method": "r²SCAN", "program": "dft", "energy_above_hull_meV_per_atom": 0}, "notes_on_the_results": {"notes": ["By their coarse meshes of k-points, the list's energies can be several meV off.", "The magnetic order is undecided, since the lowest states are too close to rank with confidence. One of them has opposed spins and no net moment, and the values are for another.", "This is the lowest state found from eight collinear starts. The list's distances and energies, per Pu, are from rougher runs with fewer k-points, on the structure relaxed from parallel spins. With the full k-points, and relaxed only where that promised a gain, the best other state lies 0.1 meV per Pu higher. The list leaves out further states, from +12.5 up.", "The ground state's Fermi level lies about 0.2 eV above a gap of about 0.3 eV, with 2 electrons between them for every 16 atoms, and about 0.2 eV below a gap of about 0.3 eV, with 1 hole between them for every 16 atoms. It is a half-metal, with its gap in the minority spin. r²SCAN puts the filled 5f levels of plutonium too high and the empty ones too low, which can close a gap, and then makes its magnetic order and spin polarisation unreliable. Such salts are usually insulators, so the real crystal may well have a gap."]}}